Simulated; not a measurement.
{"formula": "ScH2", "space_group": "Fm-3m", "property": "optical response and colour of a metal", "method": {"name": "r²SCAN", "program": "dft", "known_error": "In our tests on 21 metals, its reflectance near 633 nm missed the measured one by 4 percentage points in the median, but by 19 to 28 in copper, TiN and AuAl₂, and in an earlier test by 38 in VN."}, "notes": ["The spectrum is that of independent particles, without local fields or spin–orbit coupling. The free electrons' damping isn't calculated, but taken as 0.1 eV. The transitions between bands are smeared by 0.1 eV, and their lifetimes, which would smooth peaks and dips, are left out.", "A reflectance is a flat surface's at normal incidence, and the colour is that of its mirror reflection in daylight. They and ε are means over polarisations. The film is free-standing and has that mean ε, and the sunlight is AM1.5G. The sphere is far smaller than the wavelength, and a value for a range is a mean over photon energy.", "The lowest plasmon is taken as the first energy at which ε₁ rises through zero with an ε₂ under 2, or under 5 if that zero is sharp. The strongest peak of energy loss can lie far higher."], "values": {"unscreened_plasma_energy_of_free_electrons_eV": 4.84, "lowest_plasmon_eV": 1.39, "interband_onset_eV": 1.47, "width_of_clear_window_above_plasmon_eV": 0.08, "reflectance_percent": {"450 nm": 37, "550 nm": 36, "633 nm": 33, "650 nm": 32}, "permittivity_at_633_nm": {"ε1": 6.4, "ε2": 8.5}, "interband_ε2": {"0.5 eV": 0.0, "0.75 eV": 0.0, "1 eV": 0.0, "1.25 eV": 0.11, "1.5 eV": 1.2, "2 eV": 8.6, "3 eV": 9.7, "5 eV": 4.8}, "colour_CIELAB": {"L*": 66, "a*": -2, "b*": -2, "C*": 2}, "sunlight_absorbed_by_an_opaque_piece_percent": 53, "daylight_through_a_10_nm_film_percent": 42, "absorption_of_a_small_sphere_in_water_um2_per_um3": {"400 to 700 nm": 18, "700 to 1350 nm": 18}, "mean_interband_ε2_from_800_to_2500_nm": 0.21}, "structure": {"cell": {"a": 4.763}, "sites": [["Sc", "4a", 0, 0, 0], ["H", "8c", 0.25, 0.25, 0.25]], "relaxed_in": "r²SCAN", "starting_structure": "a measured one from the Crystallography Open Database"}, "ground_state": {"method": "r²SCAN", "program": "dft", "energy_above_hull_meV_per_atom": 0, "magnetic_order": "none"}, "notes_on_the_results": {"notes": ["With the transitions between bands, the lowest plasmon lies at 1.39 eV, where the mean ε₁ rises through zero and ε₂, with the free electrons' part, is 1.5.", "Up to 8 eV, the mean ε₂ of the transitions between bands has local peaks of 9.6 at 2.3 eV and 7.1 at 4.8 eV. It first reaches 1 at 1.47 eV. It stays under 1 from the plasmon up to 1.47 eV, which is a clear window of 0.08 eV, less than the transitions are smeared by.", "Between 0.5 and 5 eV, a small sphere of it in water absorbs with its most prominent peak at 1.26 eV, where its cross-section for each volume is 104 μm² per μm³ and ε is −3.6 + 1.3i. The sphere's plasmon needs ε₁ near −3.5 and a small ε₂."]}, "run_times": {"this_property": ["r²SCAN single point with independent-particle optics (3 atoms, 13×13×13 k-mesh, 16 empty bands): 26 s on 4 vCPUs (AMD EPYC)."]}}